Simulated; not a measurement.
{"material": "GdB₂ on c-BN(001)", "family": "contacts to nitride semiconductors", "design": {"semiconductor": "c-BN", "face": "(001)", "contact": "GdB2"}, "name": "GdB₂ on c-BN(001)", "semiconductor": "c-BN", "semiconductor_face": "(001)", "contact": "GdB2", "contact_structure": "relaxed from COD 1510702", "contact_space_group": "P6/mmm", "spin": "none, so any magnetic order is left out", "terminating_element": null, "segregated_element": null, "method": "Periodic cells of alternating semiconductor and contact, each with two interfaces and its own orientation of the contact, which takes the strain. The learned potential PET-MAD chose each cell's endings and arrangement. Our DFT code then relaxed all but the semiconductor's middle in r²SCAN (PAW, 480 eV). A barrier joins r²SCAN's Fermi level to the bulk's HSE06 band edges through the electrostatic potential in that middle, with spin–orbit coupling in the valence edge. It and the interface energy are means of the cell's two interfaces. The interface energy is against the bulk semiconductor and the strained contact, whose strain energy is the learned potential's, at the chemical potentials given, which are in the middle of any range that is left free, and against the pure element for any added atoms. That with no reservoir has each cell at the potentials that favour it least, of those that the two crystals allow. A relaxation has settled once its forces are under 0.12 eV/Å and the next step promises under 0.03 eV, or once they are under 0.35 eV/Å and two steps have gained under 0.03 eV.", "check_against_measurements": {"summary": "This method failed its comparison with measurements on such contacts. Against published electron barriers of 13 contacts on GaN and AlN, it was 1.16 eV off (root mean square), though studies of n-type and p-type layers differ by more than that among themselves. Within one study, the difference between two contacts was 1.00 eV off, which is worse than the 0.42 eV of predicting none. AlGaN₂, BN, most compounds and interface energies are unchecked. That comparison came before the search was made to favour stoichiometric faces, and a rerun of most of its cases was still worse than predicting none. The calculated gaps of GaN and AlN are 3.15 and 5.61 eV, against a measured 3.43 (Liu et al., MRS Proceedings) and 6.02 (Physical Review B 82, 075208, 2010). So these values are this method's, and aren't known to be a real contact's.", "properties": {}}, "known_limit": "Where our DFT code holds a lanthanide's 4f shell in the core, it uses pslibrary's PAW files with an added f projector. That projector was set by agreement with VASP, so a repeat in VASP isn't wholly independent.", "notes": ["the 4f electrons of Gd are held in the core, as for a trivalent atom", "every interface is clean and at 0 K; the search lets the outer 3 to 4 Å of each crystal mix, which for a reactive metal can take up most or all of the contact, as that may be only 11 Å thick", "the search is short and can miss the lowest arrangement, and the barriers have no image lowering or band bending", "the k-mesh is shifted to leave out the zone's centre, so states at a band's very edge aren't sampled; a negative barrier means that the Fermi level lies in the band, and its size is rough", "VASP supplied the band edges' small steps from the k-mesh to the true extrema, and the spin–orbit shift", "the learned potential was given Y in place of Gd", "in choosing the cells, any more or less N than a stoichiometric face has was priced at whichever end of the semiconductor's range of chemical potentials favours it least"], "electron_barrier_eV": 2.86, "hole_barrier_eV": 2.92, "hse06_band_gap_eV": 5.78, "interface_energy_J_per_m2": 3.17, "interface_energy_with_no_reservoir_J_per_m2": 3.4, "values_are": "means over the cells", "cells_without_a_result": 0, "barrier_standard_error_eV": 0.38, "barrier_standard_error_is": "from the difference between a cell's two interfaces", "chemical_potentials_against_the_elements_eV": {"B": -0.43, "N": -2.21, "Gd": -0.86}, "cells": [{"contact_face": "(10-10)", "contact_strains_percent": [4.0, -3.9], "area_angstrom2": 52.2, "formula": "B112Gd20N77", "electron_barrier_eV": 3.18, "hole_barrier_eV": 2.6, "interface_energy_J_per_m2": 2.96, "rough_electron_barriers_at_the_semiconductors_upper_and_lower_faces_from_the_field_in_its_middle_eV": [2.55, 3.81], "k_mesh": [6, 4, 1], "largest_force_eV_per_angstrom": 0.277, "relaxation_settled": true, "thickest_mixed_layer_angstrom": 0.0, "contact_atoms": 60, "contact_atoms_over_3.6_angstrom_from_the_semiconductors": 35, "structure_from_the_learned_potential": {"lattice_angstrom": [[-5.11, 0.0, 0.0], [-2.555, -10.22, 0.0], [-0.325, 4.772, 31.121]], "species": ["B", "B", "B", "B", "B", "B", "B", "B", "Gd", "Gd", "Gd", "Gd", "B", "B", "B", "B", "N", "N", "N", "N", "N", "N", "N", "N", "B", "B", "B", "B", "B", "B", "B", "B", "N", "N", "N", "N", "N", "N", "N", "N", "B", "B", "B", "B", "B", "B", "B", "B", "N", "N", "N", "N", "N", "N", "N", "N", "B", "B", "B", "B", "B", "B", "B", "B", "N", "N", "N", "N", "N", "N", "N", "N", "B", "B", "B", "B", "B", "B", "B", "B", "N", "N", "N", "N", "N", "N", "N", "N", "B", "B", "B", "B", "B", "B", "B", "B", "N", "N", "N", "N", "N", "N", "N", "N", "B", "B", "B", "B", "B", "B", "B", "B", "N", "N", "N", "N", "N", "N", "N", "N", "B", "B", "B", "B", "B", "B", "B", "B", "N", "N", "N", "N", "N", "N", "N", "N", "B", "B", "B", "B", "B", "B", "B", "B", "N", "N", "N", "N", "N", "N", "N", "N", "B", "B", "B", "B", "B", "B", "B", "B", "N", "N", "N", "N", "B", "N", "B", "B", "B", "Gd", "Gd", "Gd", "Gd", "B", "B", "B", "B", "B", "B", "B", "B", "Gd", "Gd", "Gd", "Gd", "B", "B", "B", "B", "B", "B", "B", "B", "Gd", "Gd", "Gd", "Gd", "B", "B", "B", "B", "B", "B", "B", "B", "Gd", "Gd", "Gd", "Gd"], "cartesian_positions_angstrom": [[-3.841, -5.116, -11.727], [-5.114, -10.224, -11.723], [-5.688, -2.555, -11.712], [-1.984, -7.675, -11.71], [-3.001, -6.397, -10.766], [-4.67, -3.83, -10.767], [-1.548, -1.27, -10.744], [-6.124, -8.956, -10.744], [-3.609, -8.954, -9.927], [-4.068, -1.274, -9.925], [-5.716, -6.474, -9.771], [-1.957, -3.752, -9.77], [-3.417, -6.382, -9.014], [-4.254, -3.841, -9.016], [-1.413, -1.235, -8.951], [-6.256, -8.985, -8.949], [-3.835, -5.11, -8.315], [-3.895, -2.678, -8.139], [-3.773, -7.546, -8.14], [-1.312, -2.444, -8.1], [-1.286, -0.034, -8.093], [-6.359, -7.774, -8.095], [-6.38, -10.185, -8.095], [-1.276, -5.109, -8.082], [-2.602, -2.568, -7.225], [-5.063, -7.651, -7.223], [-5.155, -2.549, -7.213], [-2.516, -7.673, -7.208], [-5.182, -5.121, -7.216], [-2.478, -5.106, -7.216], [-2.553, -10.22, -7.211], [-5.109, -10.22, -7.204], [-2.538, -6.384, -6.316], [-5.095, -6.385, -6.311], [-5.072, -8.936, -6.308], [-2.59, -1.285, -6.313], [-5.124, -3.838, -6.319], [-2.567, -3.838, -6.314], [-5.105, -1.28, -6.306], [-2.558, -8.945, -6.298], [-6.372, -8.936, -5.404], [-3.819, -6.387, -5.409], [-1.288, -1.281, -5.416], [-3.841, -3.834, -5.411], [-6.374, -6.383, -5.404], [-3.82, -8.942, -5.393], [-3.843, -1.281, -5.404], [-1.285, -3.833, -5.407], [-6.388, -10.22, -4.515], [-6.385, -7.659, -4.514], [-3.83, -7.66, -4.504], [-1.28, -0.01, -4.512], [-3.834, -5.109, -4.514], [-1.284, -2.556, -4.517], [-3.84, -2.559, -4.507], [-1.28, -5.106, -4.511], [-5.111, -10.219, -3.612], [-5.11, -7.664, -3.61], [-5.11, -5.109, -3.606], [-2.556, -10.22, -3.611], [-2.552, -7.663, -3.609], [-2.556, -5.109, -3.605], [-2.558, -2.557, -3.607], [-5.115, -2.556, -3.606], [-5.11, -8.942, -2.71], [-5.11, -6.387, -2.71], [-5.11, -3.832, -2.71], [-2.555, -8.942, -2.71], [-2.555, -6.387, -2.71], [-2.555, -3.832, -2.71], [-2.555, -1.278, -2.71], [-5.11, -1.278, -2.71], [-1.278, -1.278, -1.807], [-3.832, -8.942, -1.807], [-3.832, -6.387, -1.807], [-3.832, -1.278, -1.807], [-6.387, -8.942, -1.807], [-6.387, -6.387, -1.807], [-1.278, -3.832, -1.807], [-3.832, -3.832, -1.807], [-1.278, 0.0, -0.903], [-3.832, -7.665, -0.903], [-3.832, -5.11, -0.903], [-3.832, 0.0, -0.903], [-6.387, -7.665, -0.903], [-6.387, -5.11, -0.903], [-1.278, -2.555, -0.903], [-3.832, -2.555, -0.903], [-5.11, -2.555, 0.0], [0.0, 0.0, 0.0], [-2.555, -7.665, 0.0], [-2.555, -2.555, 0.0], [-2.555, 0.0, 0.0], [-5.11, -7.665, 0.0], [-5.11, -5.11, 0.0], [-2.555, -5.11, 0.0], [-5.11, -1.278, 0.903], [-2.555, -8.942, 0.903], [-2.555, -6.387, 0.903], [-2.555, -1.278, 0.903], [-5.11, -8.942, 0.903], [-5.11, -6.387, 0.903], [-5.11, -3.832, 0.903], [-2.555, -3.832, 0.903], [-3.832, -3.832, 1.807], [-3.832, -1.278, 1.807], [-6.387, -8.942, 1.807], [-1.278, -3.832, 1.807], [-1.278, -1.278, 1.807], [-3.832, -8.942, 1.807], [-3.832, -6.387, 1.807], [-6.387, -6.387, 1.807], [-3.832, -2.555, 2.71], [-3.832, 0.0, 2.71], [-6.387, -7.665, 2.71], [-1.278, -2.555, 2.71], [-1.278, 0.0, 2.71], [-3.832, -7.665, 2.71], [-3.832, -5.11, 2.71], [-6.387, -5.11, 2.71], [-2.554, -5.116, 3.615], [-2.553, -2.562, 3.608], [-2.563, -0.014, 3.599], [-5.111, -5.12, 3.606], [-5.112, -2.557, 3.601], [0.01, -0.003, 3.586], [-2.547, -7.658, 3.598], [-5.115, -7.668, 3.595], [-2.542, -8.944, 4.477], [-5.112, -8.954, 4.494], [-5.11, -1.274, 4.507], [-5.112, -6.401, 4.521], [-2.545, -6.391, 4.54], [-2.561, -1.284, 4.52], [-5.123, -3.832, 4.526], [-2.559, -3.836, 4.544], [-3.82, -8.942, 5.333], [-1.276, -1.28, 5.381], [-6.387, -8.92, 5.379], [-3.837, -6.418, 5.398], [-3.85, -3.84, 5.407], [-3.839, -1.274, 5.404], [-1.282, -3.849, 5.429], [-6.37, -6.424, 5.438], [-3.813, -7.734, 6.254], [-1.249, -0.004, 6.275], [-3.868, -5.085, 6.32], [-6.395, -10.214, 6.308], [-1.285, -2.515, 6.329], [-6.382, -7.69, 6.351], [-3.849, -2.52, 6.38], [-6.368, -5.149, 6.395], [-2.552, -9.941, 7.029], [-5.145, -2.692, 7.128], [-5.085, -10.092, 7.174], [-5.081, -5.383, 7.195], [-5.054, -7.957, 7.204], [-2.585, -7.672, 7.23], [-2.608, -5.11, 7.252], [-2.546, -2.487, 7.317], [-2.886, -6.394, 8.059], [-2.597, -8.986, 8.122], [-2.501, -3.809, 8.128], [-2.511, -1.078, 8.178], [-4.47, -6.544, 8.351], [-5.248, -3.252, 8.414], [-1.318, -3.904, 9.018], [-3.441, -0.869, 9.364], [-7.063, -9.667, 9.389], [-4.534, -8.975, 9.542], [-3.896, -4.279, 9.865], [-0.825, -1.602, 9.935], [-1.758, -6.852, 9.936], [-1.32, -4.203, 10.821], [-3.317, -1.574, 10.973], [-2.452, -9.328, 11.035], [-4.407, -6.702, 11.015], [-2.315, -2.895, 11.795], [-3.423, -7.985, 11.809], [-5.415, -5.469, 11.804], [-4.234, -0.391, 11.981], [-4.836, -2.899, 12.774], [-1.666, -0.338, 12.77], [-6.011, -8.028, 12.761], [-2.854, -5.436, 12.764], [-2.274, -2.907, 13.728], [-4.193, -0.361, 13.78], [-3.488, -7.996, 13.746], [-5.429, -5.453, 13.718], [-1.297, -4.176, 14.658], [-3.224, -1.631, 14.693], [-2.561, -9.282, 14.693], [-4.465, -6.727, 14.658], [-3.854, -4.176, 15.618], [-0.674, -1.62, 15.62], [-5.115, -9.287, 15.626], [-1.911, -6.733, 15.611], [-1.297, -4.177, 16.577], [-3.219, -1.631, 16.585], [-2.558, -9.279, 16.586], [-4.469, -6.728, 16.579], [-5.439, -5.452, 17.518], [-2.274, -2.899, 17.526], [-4.166, -0.345, 17.524], [-3.498, -8.005, 17.525], [-2.883, -5.453, 18.431], [-4.845, -2.888, 18.448], [-1.611, -0.343, 18.465], [-6.035, -8.016, 18.449]]}, "structure_relaxed_in_r2scan": {"lattice_angstrom": [[-5.11, 0.0, 0.0], [-2.555, -10.22, 0.0], [-0.345, 4.748, 31.211]], "species": ["B", "B", "B", "B", "B", "B", "B", "B", "Gd", "Gd", "Gd", "Gd", "B", "B", "B", "B", "N", "N", "N", "N", "N", "N", "N", "N", "B", "B", "B", "B", "B", "B", "B", "B", "N", "N", "N", "N", "N", "N", "N", "N", "B", "B", "B", "B", "B", "B", "B", "B", "N", "N", "N", "N", "N", "N", "N", "N", "B", "B", "B", "B", "B", "B", "B", "B", "N", "N", "N", "N", "N", "N", "N", "N", "B", "B", "B", "B", "B", "B", "B", "B", "N", "N", "N", "N", "N", "N", "N", "N", "B", "B", "B", "B", "B", "B", "B", "B", "N", "N", "N", "N", "N", "N", "N", "N", "B", "B", "B", "B", "B", "B", "B", "B", "N", "N", "N", "N", "N", "N", "N", "N", "B", "B", "B", "B", "B", "B", "B", "B", "N", "N", "N", "N", "N", "N", "N", "N", "B", "B", "B", "B", "B", "B", "B", "B", "N", "N", "N", "N", "N", "N", "N", "N", "B", "B", "B", "B", "B", "B", "B", "B", "N", "N", "N", "N", "B", "N", "B", "B", "B", "Gd", "Gd", "Gd", "Gd", "B", "B", "B", "B", "B", "B", "B", "B", "Gd", "Gd", "Gd", "Gd", "B", "B", "B", "B", "B", "B", "B", "B", "Gd", "Gd", "Gd", "Gd", "B", "B", "B", "B", "B", "B", "B", "B", "Gd", "Gd", "Gd", "Gd"], "cartesian_positions_angstrom": [[-3.833, -5.111, -11.734], [-5.113, -10.228, -11.758], [-5.706, -2.562, -11.754], [-1.957, -7.657, -11.751], [-2.999, -6.397, -10.79], [-4.67, -3.828, -10.788], [-1.563, -1.256, -10.795], [-6.1, -8.965, -10.792], [-3.579, -8.937, -9.951], [-4.087, -1.29, -9.95], [-5.707, -6.466, -9.812], [-1.956, -3.753, -9.807], [-3.4, -6.379, -9.018], [-4.265, -3.845, -9.019], [-1.428, -1.236, -8.942], [-6.237, -8.986, -8.941], [-3.833, -5.112, -8.319], [-3.882, -2.69, -8.142], [-3.78, -7.533, -8.143], [-1.292, -2.448, -8.112], [-1.282, -0.039, -8.102], [-6.372, -7.773, -8.114], [-6.378, -10.183, -8.102], [-1.278, -5.112, -8.08], [-2.591, -2.575, -7.234], [-5.072, -7.65, -7.236], [-5.138, -2.541, -7.227], [-2.524, -7.682, -7.227], [-5.184, -5.116, -7.232], [-2.48, -5.108, -7.232], [-2.553, -10.22, -7.22], [-5.108, -10.22, -7.215], [-2.549, -6.387, -6.323], [-5.1, -6.386, -6.325], [-5.08, -8.934, -6.316], [-2.585, -1.286, -6.318], [-5.118, -3.836, -6.324], [-2.563, -3.841, -6.323], [-5.1, -1.278, -6.31], [-2.562, -8.943, -6.308], [-6.378, -8.936, -5.422], [-3.826, -6.384, -5.422], [-1.285, -1.288, -5.423], [-3.84, -3.835, -5.425], [-6.382, -6.383, -5.423], [-3.826, -8.941, -5.412], [-3.838, -1.282, -5.412], [-1.281, -3.838, -5.422], [-6.385, -10.217, -4.514], [-6.383, -7.659, -4.517], [-3.827, -7.66, -4.51], [-1.278, -0.006, -4.515], [-3.831, -5.108, -4.513], [-1.28, -2.563, -4.514], [-3.837, -2.563, -4.509], [-1.278, -5.111, -4.513], [-5.109, -10.22, -3.617], [-5.107, -7.664, -3.616], [-5.11, -5.11, -3.615], [-2.555, -10.22, -3.617], [-2.552, -7.664, -3.615], [-2.553, -5.11, -3.614], [-2.558, -2.556, -3.616], [-5.11, -2.556, -3.614], [-5.11, -8.942, -2.71], [-5.11, -6.387, -2.71], [-5.11, -3.832, -2.71], [-2.555, -8.942, -2.71], [-2.555, -6.387, -2.71], [-2.555, -3.832, -2.71], [-2.555, -1.278, -2.71], [-5.11, -1.278, -2.71], [-1.278, -1.278, -1.807], [-3.832, -8.942, -1.807], [-3.832, -6.387, -1.807], [-3.832, -1.278, -1.807], [-6.387, -8.942, -1.807], [-6.387, -6.387, -1.807], [-1.278, -3.832, -1.807], [-3.832, -3.832, -1.807], [-1.278, 0.0, -0.903], [-3.832, -7.665, -0.903], [-3.832, -5.11, -0.903], [-3.832, 0.0, -0.903], [-6.387, -7.665, -0.903], [-6.387, -5.11, -0.903], [-1.278, -2.555, -0.903], [-3.832, -2.555, -0.903], [-5.11, -2.555, 0.0], [0.0, 0.0, 0.0], [-2.555, -7.665, 0.0], [-2.555, -2.555, 0.0], [-2.555, 0.0, 0.0], [-5.11, -7.665, 0.0], [-5.11, -5.11, 0.0], [-2.555, -5.11, 0.0], [-5.11, -1.278, 0.903], [-2.555, -8.942, 0.903], [-2.555, -6.387, 0.903], [-2.555, -1.278, 0.903], [-5.11, -8.942, 0.903], [-5.11, -6.387, 0.903], [-5.11, -3.832, 0.903], [-2.555, -3.832, 0.903], [-3.832, -3.832, 1.807], [-3.832, -1.278, 1.807], [-6.387, -8.942, 1.807], [-1.278, -3.832, 1.807], [-1.278, -1.278, 1.807], [-3.832, -8.942, 1.807], [-3.832, -6.387, 1.807], [-6.387, -6.387, 1.807], [-3.832, -2.555, 2.71], [-3.832, 0.0, 2.71], [-6.387, -7.665, 2.71], [-1.278, -2.555, 2.71], [-1.278, 0.0, 2.71], [-3.832, -7.665, 2.71], [-3.832, -5.11, 2.71], [-6.387, -5.11, 2.71], [-2.554, -5.112, 3.617], [-2.555, -2.544, 3.619], [-2.56, -0.0, 3.607], [-5.112, -5.114, 3.613], [-5.113, -2.548, 3.609], [0.006, -0.001, 3.6], [-2.55, -7.665, 3.597], [-5.111, -7.663, 3.603], [-2.545, -8.94, 4.486], [-5.112, -8.944, 4.502], [-5.109, -1.277, 4.513], [-5.106, -6.391, 4.518], [-2.546, -6.39, 4.516], [-2.56, -1.271, 4.53], [-5.116, -3.824, 4.522], [-2.561, -3.829, 4.536], [-3.817, -8.93, 5.364], [-1.271, -1.271, 5.41], [-6.392, -8.915, 5.399], [-3.822, -6.404, 5.4], [-3.851, -3.828, 5.426], [-3.845, -1.266, 5.43], [-1.279, -3.84, 5.435], [-6.38, -6.406, 5.432], [-3.818, -7.705, 6.259], [-1.258, 0.006, 6.292], [-3.861, -5.078, 6.319], [-6.395, -10.199, 6.313], [-1.292, -2.521, 6.328], [-6.38, -7.664, 6.34], [-3.851, -2.52, 6.382], [-6.372, -5.142, 6.382], [-2.554, -9.99, 7.102], [-5.151, -2.641, 7.155], [-5.093, -10.123, 7.168], [-5.085, -5.372, 7.186], [-5.059, -7.835, 7.194], [-2.582, -7.648, 7.245], [-2.611, -5.105, 7.26], [-2.546, -2.496, 7.315], [-2.885, -6.372, 8.063], [-2.58, -8.942, 8.111], [-2.501, -3.809, 8.115], [-2.526, -1.085, 8.173], [-4.483, -6.515, 8.352], [-5.257, -3.241, 8.418], [-1.306, -3.923, 8.991], [-3.483, -0.89, 9.33], [-7.096, -9.671, 9.359], [-4.546, -9.002, 9.535], [-3.884, -4.28, 9.905], [-0.859, -1.616, 9.984], [-1.764, -6.879, 9.959], [-1.305, -4.205, 10.869], [-3.348, -1.583, 10.983], [-2.46, -9.354, 11.026], [-4.422, -6.724, 11.079], [-2.331, -2.911, 11.834], [-3.46, -8.003, 11.847], [-5.435, -5.488, 11.852], [-4.269, -0.429, 12.003], [-4.854, -2.928, 12.801], [-1.678, -0.34, 12.794], [-6.037, -8.052, 12.804], [-2.856, -5.451, 12.797], [-2.29, -2.927, 13.775], [-4.217, -0.38, 13.817], [-3.515, -8.023, 13.785], [-5.445, -5.483, 13.765], [-1.311, -4.182, 14.69], [-3.229, -1.647, 14.715], [-2.58, -9.3, 14.708], [-4.478, -6.745, 14.691], [-3.867, -4.204, 15.655], [-0.672, -1.628, 15.677], [-5.15, -9.331, 15.666], [-1.925, -6.751, 15.659], [-1.31, -4.194, 16.64], [-3.222, -1.655, 16.654], [-2.58, -9.29, 16.658], [-4.477, -6.745, 16.63], [-5.452, -5.472, 17.56], [-2.287, -2.919, 17.572], [-4.181, -0.361, 17.589], [-3.51, -8.028, 17.57], [-2.894, -5.475, 18.516], [-4.863, -2.924, 18.519], [-1.628, -0.363, 18.541], [-6.044, -8.024, 18.518]]}}, {"contact_face": "(10-11)", "contact_strains_percent": [4.8, 2.8], "area_angstrom2": 52.2, "formula": "B108Gd18N74", "electron_barrier_eV": 2.55, "hole_barrier_eV": 3.24, "interface_energy_J_per_m2": 3.37, "rough_electron_barriers_at_the_semiconductors_upper_and_lower_faces_from_the_field_in_its_middle_eV": [2.12, 2.97], "k_mesh": [4, 4, 1], "largest_force_eV_per_angstrom": 0.289, "relaxation_settled": true, "thickest_mixed_layer_angstrom": 0.0, "contact_atoms": 54, "contact_atoms_over_3.6_angstrom_from_the_semiconductors": 36, "structure_from_the_learned_potential": {"lattice_angstrom": [[5.11, 5.11, 0.0], [-5.11, 5.11, 0.0], [1.666, -1.267, 30.968]], "species": ["B", "B", "B", "Gd", "Gd", "Gd", "B", "B", "B", "B", "B", "Gd", "Gd", "Gd", "B", "B", "B", "B", "N", "N", "N", "N", "N", "N", "B", "B", "B", "B", "B", "B", "B", "B", "N", "N", "N", "N", "N", "N", "N", "N", "B", "B", "B", "B", "B", "B", "B", "B", "N", "N", "N", "N", "N", "N", "N", "N", "B", "B", "B", "B", "B", "B", "B", "B", "N", "N", "N", "N", "N", "N", "N", "N", "B", "B", "B", "B", "B", "B", "B", "B", "N", "N", "N", "N", "N", "N", "N", "N", "B", "B", "B", "B", "B", "B", "B", "B", "N", "N", "N", "N", "N", "N", "N", "N", "B", "B", "B", "B", "B", "B", "B", "B", "N", "N", "N", "N", "N", "N", "N", "N", "B", "B", "B", "B", "B", "B", "B", "B", "N", "N", "N", "N", "N", "N", "N", "N", "B", "B", "B", "B", "B", "B", "B", "B", "N", "N", "N", "N", "N", "N", "N", "N", "B", "B", "B", "B", "B", "B", "B", "B", "N", "N", "N", "B", "N", "Gd", "B", "B", "Gd", "Gd", "B", "B", "B", "B", "B", "B", "Gd", "Gd", "Gd", "B", "B", "B", "B", "B", "B", "Gd", "Gd", "Gd", "B", "B", "B", "B", "B", "B", "Gd", "Gd", "Gd", "B", "B", "B"], "cartesian_positions_angstrom": [[-2.996, 6.889, -12.412], [0.366, 6.897, -12.41], [-1.307, 1.752, -12.371], [-1.326, 4.706, -12.097], [2.115, 4.672, -11.956], [0.368, 9.762, -11.94], [-1.312, 7.336, -11.788], [0.354, 2.4, -11.62], [2.135, 7.501, -11.594], [0.252, 3.706, -10.361], [-2.894, 3.584, -10.212], [-2.9, 6.545, -9.692], [0.328, 6.7, -9.683], [-1.246, 1.685, -9.642], [-1.269, 4.248, -9.507], [0.946, 9.215, -9.211], [1.064, 3.866, -8.919], [-0.842, 9.006, -8.861], [-1.282, 5.021, -8.219], [-1.316, 7.732, -8.161], [1.284, 5.121, -8.147], [-3.855, 5.026, -8.097], [3.866, 5.097, -8.094], [1.134, 2.636, -8.071], [-2.548, 5.059, -7.325], [-0.022, 5.111, -7.289], [2.567, 5.106, -7.27], [2.452, 2.582, -7.217], [0.022, 0.028, -7.212], [-0.134, 2.56, -7.122], [-0.306, 7.684, -7.065], [-2.035, 2.54, -7.006], [-0.01, 6.409, -6.368], [-2.564, 6.374, -6.357], [2.574, 6.403, -6.349], [-2.532, 3.792, -6.354], [-0.0, 8.924, -6.314], [2.536, 3.842, -6.304], [-0.016, 3.873, -6.281], [0.011, 1.258, -6.263], [1.288, 6.404, -5.434], [1.292, 8.907, -5.423], [-1.322, 6.387, -5.409], [-3.82, 6.378, -5.408], [1.271, 3.849, -5.4], [3.797, 3.834, -5.384], [-1.259, 3.861, -5.381], [-1.245, 1.262, -5.37], [1.279, 7.654, -4.52], [1.276, 5.128, -4.521], [-1.289, 7.662, -4.514], [-3.825, 5.09, -4.528], [-1.288, 5.125, -4.51], [1.279, 2.554, -4.513], [-1.27, 2.558, -4.502], [3.83, 5.104, -4.503], [5.12, 5.103, -3.601], [0.006, 2.555, -3.6], [-2.552, 2.554, -3.603], [-2.562, 5.111, -3.602], [2.546, 2.554, -3.602], [2.549, 5.114, -3.6], [0.002, 5.122, -3.605], [-0.002, 7.661, -3.608], [0.0, 1.278, -2.71], [0.0, 3.832, -2.71], [-2.555, 3.832, -2.71], [-2.555, 6.387, -2.71], [2.555, 3.832, -2.71], [2.555, 6.387, -2.71], [0.0, 6.387, -2.71], [0.0, 8.942, -2.71], [-3.832, 3.832, -1.807], [1.278, 1.278, -1.807], [3.832, 6.387, -1.807], [-1.278, 3.832, -1.807], [-1.278, 6.387, -1.807], [3.832, 3.832, -1.807], [1.278, 3.832, -1.807], [1.278, 6.387, -1.807], [-3.832, 5.11, -0.903], [1.278, 2.555, -0.903], [-1.278, 2.555, -0.903], [-1.278, 5.11, -0.903], [-1.278, 7.665, -0.903], [3.832, 5.11, -0.903], [1.278, 5.11, -0.903], [1.278, 7.665, -0.903], [-2.555, 2.555, 0.0], [-2.555, 5.11, 0.0], [5.11, 5.11, 0.0], [0.0, 2.555, 0.0], [0.0, 5.11, 0.0], [0.0, 7.665, 0.0], [2.555, 2.555, 0.0], [2.555, 5.11, 0.0], [-2.555, 3.832, 0.903], [-2.555, 6.387, 0.903], [0.0, 1.278, 0.903], [0.0, 3.832, 0.903], [0.0, 6.387, 0.903], [0.0, 8.942, 0.903], [2.555, 3.832, 0.903], [2.555, 6.387, 0.903], [3.832, 6.387, 1.807], [-1.278, 3.832, 1.807], [-3.832, 3.832, 1.807], [1.278, 1.278, 1.807], [1.278, 3.832, 1.807], [1.278, 6.387, 1.807], [-1.278, 6.387, 1.807], [3.832, 3.832, 1.807], [-1.278, 2.555, 2.71], [-1.278, 5.11, 2.71], [-3.832, 5.11, 2.71], [1.278, 2.555, 2.71], [1.278, 5.11, 2.71], [1.278, 7.665, 2.71], [-1.278, 7.665, 2.71], [3.832, 5.11, 2.71], [5.104, 5.11, 3.597], [-0.002, 2.557, 3.603], [2.569, 7.675, 3.599], [-2.552, 5.1, 3.602], [2.551, 2.558, 3.6], [2.564, 5.111, 3.599], [-0.002, 5.103, 3.594], [-0.006, 7.674, 3.587], [-0.001, 6.387, 4.494], [-0.01, 8.948, 4.505], [2.581, 6.39, 4.514], [-2.57, 6.383, 4.512], [0.009, 3.826, 4.519], [2.55, 3.838, 4.522], [-2.544, 3.83, 4.52], [-0.009, 1.282, 4.53], [1.293, 6.44, 5.338], [-1.286, 6.371, 5.367], [1.275, 8.936, 5.38], [-3.855, 6.366, 5.396], [3.825, 3.817, 5.395], [1.274, 3.836, 5.412], [-1.255, 3.822, 5.427], [-1.261, 1.311, 5.437], [1.289, 7.66, 6.245], [-1.282, 7.681, 6.296], [-3.857, 5.12, 6.302], [1.262, 5.102, 6.326], [-1.254, 5.073, 6.336], [1.278, 2.58, 6.378], [3.82, 5.089, 6.383], [-1.251, 2.571, 6.416], [-0.011, 5.573, 7.012], [-2.517, 7.368, 7.061], [2.502, 5.402, 7.111], [0.028, 9.983, 7.149], [0.037, 7.447, 7.189], [-2.577, 5.087, 7.298], [0.025, 2.562, 7.299], [2.479, 7.663, 7.3], [-2.41, 6.37, 8.014], [2.397, 6.376, 8.122], [-2.93, 3.81, 8.149], [0.496, 8.94, 8.403], [0.074, 2.55, 8.688], [0.4, 6.344, 9.607], [-2.78, 3.88, 9.685], [0.238, 3.646, 9.702], [3.858, 5.992, 9.775], [-3.178, 6.55, 9.97], [0.677, 9.245, 10.273], [-1.282, 4.299, 10.446], [1.763, 4.129, 10.492], [1.996, 5.355, 11.734], [-4.71, 5.272, 11.775], [-1.288, 5.413, 11.813], [-3.016, 3.032, 12.133], [-1.322, 8.189, 12.132], [0.288, 3.023, 12.284], [3.746, 5.895, 12.518], [0.338, 5.993, 12.562], [-3.032, 5.945, 12.613], [0.366, 7.152, 14.031], [-1.369, 1.988, 14.05], [2.067, 2.011, 14.058], [-1.355, 4.889, 14.438], [2.058, 4.869, 14.417], [-4.756, 4.861, 14.436], [2.051, 7.731, 14.818], [0.354, 2.618, 14.852], [-1.351, 7.75, 14.812], [-3.05, 3.81, 16.334], [0.349, 3.805, 16.288], [3.76, 3.814, 16.33], [0.351, 6.682, 16.675], [-1.358, 1.564, 16.704], [-3.046, 6.682, 16.703], [-1.391, 4.415, 17.075], [2.091, 4.419, 17.076], [0.35, 9.538, 17.107]]}, "structure_relaxed_in_r2scan": {"lattice_angstrom": [[5.11, 5.11, 0.0], [-5.11, 5.11, 0.0], [1.631, -1.441, 31.125]], "species": ["B", "B", "B", "Gd", "Gd", "Gd", "B", "B", "B", "B", "B", "Gd", "Gd", "Gd", "B", "B", "B", "B", "N", "N", "N", "N", "N", "N", "B", "B", "B", "B", "B", "B", "B", "B", "N", "N", "N", "N", "N", "N", "N", "N", "B", "B", "B", "B", "B", "B", "B", "B", "N", "N", "N", "N", "N", "N", "N", "N", "B", "B", "B", "B", "B", "B", "B", "B", "N", "N", "N", "N", "N", "N", "N", "N", "B", "B", "B", "B", "B", "B", "B", "B", "N", "N", "N", "N", "N", "N", "N", "N", "B", "B", "B", "B", "B", "B", "B", "B", "N", "N", "N", "N", "N", "N", "N", "N", "B", "B", "B", "B", "B", "B", "B", "B", "N", "N", "N", "N", "N", "N", "N", "N", "B", "B", "B", "B", "B", "B", "B", "B", "N", "N", "N", "N", "N", "N", "N", "N", "B", "B", "B", "B", "B", "B", "B", "B", "N", "N", "N", "N", "N", "N", "N", "N", "B", "B", "B", "B", "B", "B", "B", "B", "N", "N", "N", "B", "N", "Gd", "B", "B", "Gd", "Gd", "B", "B", "B", "B", "B", "B", "Gd", "Gd", "Gd", "B", "B", "B", "B", "B", "B", "Gd", "Gd", "Gd", "B", "B", "B", "B", "B", "B", "Gd", "Gd", "Gd", "B", "B", "B"], "cartesian_positions_angstrom": [[-2.977, 6.878, -12.493], [0.369, 6.894, -12.476], [-1.312, 1.785, -12.421], [-1.331, 4.678, -12.121], [2.102, 4.687, -12.019], [0.368, 9.764, -11.958], [-1.316, 7.312, -11.909], [0.328, 2.383, -11.64], [2.146, 7.499, -11.633], [0.279, 3.677, -10.368], [-2.873, 3.589, -10.214], [-2.906, 6.577, -9.734], [0.335, 6.719, -9.726], [-1.261, 1.653, -9.637], [-1.218, 4.237, -9.49], [1.01, 9.118, -9.087], [1.043, 3.859, -8.909], [-0.844, 8.962, -8.817], [-1.268, 5.03, -8.227], [-1.351, 7.712, -8.138], [1.284, 5.117, -8.154], [-3.846, 5.046, -8.092], [3.873, 5.068, -8.083], [1.119, 2.628, -8.073], [-2.541, 5.074, -7.33], [-0.012, 5.12, -7.291], [2.564, 5.101, -7.28], [2.463, 2.581, -7.222], [0.022, 0.04, -7.214], [-0.095, 2.566, -7.124], [-0.227, 7.692, -7.142], [-2.12, 2.543, -7.071], [-0.006, 6.407, -6.367], [-2.558, 6.372, -6.36], [2.574, 6.395, -6.345], [-2.525, 3.795, -6.352], [0.004, 8.932, -6.308], [2.536, 3.846, -6.304], [-0.021, 3.868, -6.281], [0.009, 1.272, -6.269], [1.285, 6.405, -5.452], [1.29, 8.914, -5.437], [-1.306, 6.391, -5.435], [-3.816, 6.375, -5.421], [1.271, 3.848, -5.414], [3.814, 3.828, -5.408], [-1.265, 3.862, -5.397], [-1.256, 1.259, -5.388], [1.289, 7.657, -4.521], [1.28, 5.13, -4.52], [-1.286, 7.657, -4.51], [-3.826, 5.094, -4.52], [-1.281, 5.127, -4.509], [1.281, 2.552, -4.511], [-1.277, 2.559, -4.507], [3.829, 5.102, -4.506], [5.112, 5.104, -3.613], [0.002, 2.554, -3.614], [-2.546, 2.554, -3.611], [-2.559, 5.111, -3.613], [2.548, 2.554, -3.611], [2.555, 5.113, -3.61], [0.006, 5.118, -3.615], [0.002, 7.662, -3.621], [0.0, 1.278, -2.71], [0.0, 3.832, -2.71], [-2.555, 3.832, -2.71], [-2.555, 6.387, -2.71], [2.555, 3.832, -2.71], [2.555, 6.387, -2.71], [0.0, 6.387, -2.71], [0.0, 8.942, -2.71], [-3.832, 3.832, -1.807], [1.278, 1.278, -1.807], [3.832, 6.387, -1.807], [-1.278, 3.832, -1.807], [-1.278, 6.387, -1.807], [3.832, 3.832, -1.807], [1.278, 3.832, -1.807], [1.278, 6.387, -1.807], [-3.832, 5.11, -0.903], [1.278, 2.555, -0.903], [-1.278, 2.555, -0.903], [-1.278, 5.11, -0.903], [-1.278, 7.665, -0.903], [3.832, 5.11, -0.903], [1.278, 5.11, -0.903], [1.278, 7.665, -0.903], [-2.555, 2.555, 0.0], [-2.555, 5.11, 0.0], [5.11, 5.11, 0.0], [0.0, 2.555, 0.0], [0.0, 5.11, 0.0], [0.0, 7.665, 0.0], [2.555, 2.555, 0.0], [2.555, 5.11, 0.0], [-2.555, 3.832, 0.903], [-2.555, 6.387, 0.903], [0.0, 1.278, 0.903], [0.0, 3.832, 0.903], [0.0, 6.387, 0.903], [0.0, 8.942, 0.903], [2.555, 3.832, 0.903], [2.555, 6.387, 0.903], [3.832, 6.387, 1.807], [-1.278, 3.832, 1.807], [-3.832, 3.832, 1.807], [1.278, 1.278, 1.807], [1.278, 3.832, 1.807], [1.278, 6.387, 1.807], [-1.278, 6.387, 1.807], [3.832, 3.832, 1.807], [-1.278, 2.555, 2.71], [-1.278, 5.11, 2.71], [-3.832, 5.11, 2.71], [1.278, 2.555, 2.71], [1.278, 5.11, 2.71], [1.278, 7.665, 2.71], [-1.278, 7.665, 2.71], [3.832, 5.11, 2.71], [5.106, 5.109, 3.604], [-0.002, 2.556, 3.613], [2.566, 7.668, 3.611], [-2.554, 5.1, 3.609], [2.551, 2.556, 3.61], [2.559, 5.112, 3.611], [0.0, 5.111, 3.606], [-0.005, 7.666, 3.597], [-0.012, 6.387, 4.504], [-0.003, 8.946, 4.497], [2.572, 6.388, 4.522], [-2.566, 6.383, 4.513], [0.01, 3.829, 4.517], [2.55, 3.836, 4.522], [-2.537, 3.83, 4.512], [-0.002, 1.28, 4.523], [1.28, 6.425, 5.369], [-1.29, 6.364, 5.404], [1.291, 8.93, 5.391], [-3.854, 6.36, 5.418], [3.826, 3.825, 5.405], [1.272, 3.84, 5.43], [-1.253, 3.831, 5.445], [-1.258, 1.305, 5.441], [1.282, 7.661, 6.251], [-1.274, 7.692, 6.303], [-3.848, 5.106, 6.303], [1.258, 5.113, 6.32], [-1.266, 5.085, 6.334], [1.272, 2.57, 6.375], [3.825, 5.094, 6.37], [-1.262, 2.569, 6.399], [-0.011, 5.445, 7.154], [-2.514, 7.4, 7.086], [2.501, 5.389, 7.107], [0.025, 9.968, 7.152], [0.037, 7.566, 7.173], [-2.568, 5.094, 7.304], [0.001, 2.549, 7.286], [2.478, 7.656, 7.315], [-2.409, 6.382, 8.02], [2.415, 6.372, 8.1], [-2.905, 3.822, 8.144], [0.538, 8.983, 8.432], [0.034, 2.512, 8.683], [0.292, 6.39, 9.522], [-2.741, 3.887, 9.667], [0.193, 3.694, 9.578], [3.768, 5.732, 9.776], [-3.284, 6.61, 9.944], [0.686, 9.199, 10.28], [-1.334, 4.35, 10.466], [1.658, 4.147, 10.481], [1.933, 5.276, 11.788], [-4.716, 5.222, 11.787], [-1.325, 5.366, 11.86], [-3.046, 2.962, 12.174], [-1.347, 8.091, 12.204], [0.224, 2.938, 12.287], [3.694, 5.826, 12.531], [0.304, 5.91, 12.613], [-3.076, 5.893, 12.641], [0.353, 7.069, 14.077], [-1.415, 1.927, 14.118], [2.017, 1.949, 14.103], [-1.382, 4.796, 14.497], [2.019, 4.762, 14.497], [-4.796, 4.75, 14.49], [2.029, 7.628, 14.869], [0.324, 2.539, 14.893], [-1.407, 7.658, 14.868], [-3.086, 3.692, 16.432], [0.312, 3.676, 16.381], [3.722, 3.704, 16.421], [0.31, 6.61, 16.754], [-1.38, 1.444, 16.794], [-3.08, 6.56, 16.796], [-1.436, 4.282, 17.158], [2.061, 4.279, 17.175], [0.325, 9.402, 17.193]]}}], "notes_on_the_results": {"notes": ["the search could add or remove atoms at the chemical potentials given, as if from a reservoir, and the interface energy includes what that gained; had the two crystals been their only source, with pure elements left over, the same cells would give 3.40 J/m², or less if those elements reacted in turn"]}, "run_times": ["structure search with the learned potential PET-MAD, 3 runs (200 to 209 atoms): 931 to 1,306 s each on 16 vCPUs (AMD EPYC, Intel Xeon).", "r²SCAN relaxation in our DFT code, 2 runs (200 to 209 atoms): 305 to 1,709 s each on 16 vCPUs (AMD EPYC).", "r²SCAN single point in our DFT code, 2 runs (200 to 209 atoms): 494 to 701 s each on 16 vCPUs (AMD EPYC)."]}